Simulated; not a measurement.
{"formula": "TlCu3S3", "space_group": "Pm-3n", "property": "electric field gradients and quadrupole couplings", "method": {"name": "r²SCAN", "program": "dft", "known_error": "In our tests on 74 crystals, 83 quadrupole couplings of various elements lay typically 10% from the measured ones, and within 25% four times in five, though small ones can be far off."}, "notes": ["The gradients are for atoms at rest. Vzz is the tensor's principal value of largest size. A coupling is the size of eQVzz/h, for the isotope's tabulated quadrupole moment Q (Stone, IAEA, INDC(NDS)-0833, 2021).", "Spin–orbit coupling is left out, which can move the gradients at and beside Tl. In our tests it moved some heavy elements' by next to nothing, and Bi's in Bi₂Se₃ by over half."], "caution": "Some of these results are doubtful; see the notes after them.", "values": {"sites": {"Tl": {"Vzz_1e21_V_per_m2": 0.0}, "Cu": {"Vzz_1e21_V_per_m2": 1.35, "asymmetry": 0.0, "Vzz_axis": "along ⟨100⟩", "isotope": "63Cu", "quadrupole_coupling_size_MHz": 7.16, "highest_NQR_line_MHz": 3.58}, "S": {"Vzz_1e21_V_per_m2": 8.94, "asymmetry": 0.0, "isotope": "33S", "quadrupole_coupling_size_MHz": 15.0, "highest_NQR_line_MHz": 7.5}}}, "structure": {"cell": {"a": 6.441}, "sites": [["Tl", "2a", 0, 0, 0], ["Cu", "6c", 0.25, 0, 0.5], ["S", "6d", 0.25, 0.5, 0]], "relaxed_in": "r²SCAN", "starting_structure": "a calculated one from the Alexandria database"}, "ground_state": {"method": "r²SCAN", "program": "dft", "energy_above_hull_meV_per_atom": 4, "magnetic_order": "none"}, "notes_on_the_results": {"notes": ["Among the atoms of Cu, Vzz lies along 3 different directions.", "By Löwdin's projections, Cu's d orbitals hold 9.64 electrons, and dxy + dx²−y² − (dxz + dyz)/2 − dz² is +0.10, with z along the axis of Vzz. These counts move charge from anions to cations, so they compare only between sites with like neighbours, and to about 0.03 electron. A positive imbalance makes Vzz more positive, but uneven p orbitals, which aren't counted, often outweigh it.", "At S, a coarser mesh of k-points may change the gradient by up to a quarter, or by 0.04 × 10²¹ V/m² where it is small."]}, "run_times": {"this_property": ["r²SCAN single point with electric field gradients, 2 runs (14 atoms): 21 s (500 k-points) and 30 s (686 k-points) on 4 vCPUs (Intel Xeon).", "r²SCAN single point (14 atoms, 500 k-points): 32 s on 4 vCPUs (Intel Xeon).", "Together these used 5.5 vCPU-minutes."]}}